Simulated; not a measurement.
{"series": "Light impurities in TiC, between the sites", "what_changes": "the guest", "about": "These values are gathered from the members' own records, and the series may have further members that aren't given here. A pair of members is compared in the methods that have both. The methods disagree on it if two put it in opposite orders, each by more than any stated margin, and it's otherwise too close to tell if one is within that margin. Signs are counted likewise. A percentage is null where the mean size is within the margin. Agreement between methods doesn't show that they're right.", "quantities": [{"quantity": "the static solution energy from the guest's element, in eV", "methods_and_checks": ["Calculated in VASP, in an ideal crystal, at r²SCAN's structures, which began from learned potentials' searches. The other methods are single points. We found no sound measurement for this sort of guest and host, so these values are unchecked."], "members": [{"member": "H", "note": "The guest's element is taken as H₂ gas.", "r²SCAN": 0.95, "r²SCAN+rVV10": 0.92, "PBEsol": 0.81, "RPBE": 1.07}, {"member": "He", "note": "The guest's element is taken as He gas. In its lowest form the guest has taken a host atom's site, and pushed that atom out.", "r²SCAN": 4.91, "r²SCAN+rVV10": 5.02, "PBEsol": 4.49, "RPBE": 4.57}, {"member": "B", "note": "The guest's element is taken as α-rhombohedral B.", "r²SCAN": 1.96, "r²SCAN+rVV10": 1.97, "PBEsol": 1.71, "RPBE": 1.75}, {"member": "N", "note": "The guest's element is taken as N₂ gas. In its lowest form the guest has taken a host atom's site, and pushed that atom out. In the lowest interstitial at least one of the host's atoms has left its own site, which may take a high barrier. The values assume that such an atom stays near, though it may go off altogether and leave the guest with a vacancy. By the quicker settings, the guest in the undisturbed crystal lies about 2.7 eV higher, and would have a higher solution energy, a stronger binding to vacancies and perhaps a lower barrier, by up to that much. Its own record lists a doubt.", "r²SCAN": 1.13, "r²SCAN+rVV10": 1.02, "PBEsol": 0.69, "RPBE": 1.41}, {"member": "O", "note": "The guest's element is taken as O₂ gas. In its lowest form the guest has taken a host atom's site, and pushed that atom out.", "r²SCAN": -1.15, "r²SCAN+rVV10": -1.22, "PBEsol": -1.29, "RPBE": -0.76}, {"member": "F", "note": "The guest's element is taken as F₂ gas. In its lowest form the guest has taken a host atom's site, and pushed that atom out.", "r²SCAN": -0.91, "r²SCAN+rVV10": -0.91, "PBEsol": -0.81, "RPBE": -0.57}, {"member": "P", "note": "The guest's element is taken as P₂ gas, which is not its standard state. In its lowest form the guest has taken a host atom's site, and pushed that atom out. In the lowest interstitial at least one of the host's atoms has left its own site, which may take a high barrier. The values assume that such an atom stays near, though it may go off altogether and leave the guest with a vacancy. By the quicker settings, the guest in the undisturbed crystal lies about 0.7 eV higher, and would have a higher solution energy, a stronger binding to vacancies and perhaps a lower barrier, by up to that much. Its own record lists a doubt.", "r²SCAN": 3.24, "r²SCAN+rVV10": 3.12, "PBEsol": 2.65, "RPBE": 3.2}, {"member": "S", "note": "The guest's element is taken as S₂ gas, which is not its standard state. In its lowest form the guest has taken a host atom's site, and pushed that atom out. In the lowest interstitial at least one of the host's atoms has left its own site, which may take a high barrier. The values assume that such an atom stays near, though it may go off altogether and leave the guest with a vacancy. By the quicker settings, the guest in the undisturbed crystal lies about 3.9 eV higher, and would have a higher solution energy, a stronger binding to vacancies and perhaps a lower barrier, by up to that much. Its own record lists a doubt.", "r²SCAN": 2.46, "r²SCAN+rVV10": 2.34, "PBEsol": 1.91, "RPBE": 2.56}, {"member": "Cl", "note": "The guest's element is taken as Cl₂ gas. In its lowest form the guest has taken a host atom's site, and pushed that atom out. In the lowest interstitial at least one of the host's atoms has left its own site, which may take a high barrier. The values assume that such an atom stays near, though it may go off altogether and leave the guest with a vacancy. Its own record lists a doubt.", "r²SCAN": 3.69, "r²SCAN+rVV10": 3.59, "PBEsol": 3.32, "RPBE": 3.89}, {"member": "Ar", "note": "The guest's element is taken as Ar gas. In its lowest form the guest has taken a host atom's site, and pushed that atom out. In the lowest interstitial at least one of the host's atoms has left its own site, which may take a high barrier. The values assume that such an atom stays near, though it may go off altogether and leave the guest with a vacancy. Its own record lists a doubt.", "r²SCAN": 9.39, "r²SCAN+rVV10": 9.32, "PBEsol": 8.84, "RPBE": 9.38}, {"member": "Br", "note": "The guest's element is taken as Br₂ gas, which is not its standard state. In its lowest form the guest has taken a host atom's site, and pushed that atom out. In the lowest interstitial at least one of the host's atoms has left its own site, which may take a high barrier. The values assume that such an atom stays near, though it may go off altogether and leave the guest with a vacancy. Its own record lists a doubt.", "r²SCAN": 5.88, "r²SCAN+rVV10": 5.79, "PBEsol": 5.36, "RPBE": 5.95}, {"member": "I", "note": "The guest's element is taken as I₂ gas, which is not its standard state. In its lowest form the guest has taken a host atom's site, and pushed that atom out. In the lowest interstitial at least one of the host's atoms has left its own site, which may take a high barrier. The values assume that such an atom stays near, though it may go off altogether and leave the guest with a vacancy. Its own record lists a doubt.", "r²SCAN": 9.75, "r²SCAN+rVV10": 9.63, "PBEsol": 8.85, "RPBE": 9.41}], "agreement": {"margin": 0.03, "all methods": {"on_each_member's_sign": {"agree": 12, "disagree": 0}, "on_each_pair's_order": {"agree": 64, "disagree": 1, "too_close_to_tell": 1}}, "r²SCAN+rVV10 against r²SCAN": {"on_each_member's_sign": {"agree": 12, "disagree": 0}, "on_each_pair's_order": {"agree": 66, "disagree": 0}, "mean_difference": -0.0592, "mean_absolute_difference_as_percent_of_the_mean_size": 2.1, "mean_absolute_difference_in_changes_between_members_as_percent_of_their_mean_size": 1.9}, "PBEsol against r²SCAN": {"on_each_member's_sign": {"agree": 12, "disagree": 0}, "on_each_pair's_order": {"agree": 64, "disagree": 1, "too_close_to_tell": 1}, "mean_difference": -0.398, "mean_absolute_difference_as_percent_of_the_mean_size": 10.9, "mean_absolute_difference_in_changes_between_members_as_percent_of_their_mean_size": 7.3}, "RPBE against r²SCAN": {"on_each_member's_sign": {"agree": 12, "disagree": 0}, "on_each_pair's_order": {"agree": 65, "disagree": 0, "too_close_to_tell": 1}, "mean_difference": 0.0467, "mean_absolute_difference_as_percent_of_the_mean_size": 5.4, "mean_absolute_difference_in_changes_between_members_as_percent_of_their_mean_size": 7.1}}}, {"quantity": "the static migration barrier in the easiest direction, in eV", "methods_and_checks": [{"for": ["H"], "about": "Calculated in VASP, in an ideal crystal, at r²SCAN's structures, which began from learned potentials' searches. The other methods are single points. A check against measurements of hydrogen in compounds had too few cases for a verdict."}, {"for": ["He", "F", "P", "S", "Cl", "Ar", "Br", "I"], "about": "Calculated in VASP, in an ideal crystal, at r²SCAN's structures, which began from learned potentials' searches. The other methods are single points. We found no sound measurement for this sort of guest and host, so these values are unchecked."}, {"for": ["B", "N", "O"], "about": "Calculated in VASP, in an ideal crystal, at r²SCAN's structures, which began from learned potentials' searches. The other methods are single points. A check against measurements of B, C, N or O in compounds had too few cases for a verdict."}], "members": [{"member": "H", "note": "With vacancies in equilibrium, r²SCAN has at most about 10^-9 of the guests as interstitials at 400 °C.", "r²SCAN": 0.59, "r²SCAN+rVV10": 0.56, "PBEsol": 0.34, "RPBE": 0.5}, {"member": "He", "note": "In its lowest form the guest has taken a host atom's site, and pushed that atom out. With vacancies in equilibrium, r²SCAN has at most about 10^-15 of the guests as interstitials at 400 °C.", "r²SCAN": 1.1, "r²SCAN+rVV10": 1.0, "PBEsol": 1.4, "RPBE": 1.47}, {"member": "B", "note": "With vacancies in equilibrium, r²SCAN has at most about 10^-5 of the guests as interstitials at 400 °C.", "r²SCAN": 1.28, "r²SCAN+rVV10": 1.33, "PBEsol": 1.56, "RPBE": 1.29}, {"member": "N", "note": "In its lowest form the guest has taken a host atom's site, and pushed that atom out. In the lowest interstitial at least one of the host's atoms has left its own site, which may take a high barrier. The values assume that such an atom stays near, though it may go off altogether and leave the guest with a vacancy. By the quicker settings, the guest in the undisturbed crystal lies about 2.7 eV higher, and would have a higher solution energy, a stronger binding to vacancies and perhaps a lower barrier, by up to that much. With vacancies in equilibrium, r²SCAN has at most about 10^-24 of the guests as interstitials at 400 °C. Its own record lists a doubt.", "r²SCAN": 3.04, "r²SCAN+rVV10": 3.04, "PBEsol": 3.04, "RPBE": 2.89}, {"member": "O", "note": "In its lowest form the guest has taken a host atom's site, and pushed that atom out. With vacancies in equilibrium, r²SCAN has at most about 10^-24 of the guests as interstitials at 400 °C. Its own record lists a doubt.", "r²SCAN": 4.3, "r²SCAN+rVV10": 4.28, "PBEsol": 4.27, "RPBE": 4.16}, {"member": "F", "note": "In its lowest form the guest has taken a host atom's site, and pushed that atom out. With vacancies in equilibrium, r²SCAN has at most about 10^-21 of the guests as interstitials at 400 °C. Its own record lists a doubt.", "r²SCAN": 4.69, "r²SCAN+rVV10": 4.68, "PBEsol": 4.34, "RPBE": 4.18}, {"member": "P", "note": "In its lowest form the guest has taken a host atom's site, and pushed that atom out. In the lowest interstitial at least one of the host's atoms has left its own site, which may take a high barrier. The values assume that such an atom stays near, though it may go off altogether and leave the guest with a vacancy. By the quicker settings, the guest in the undisturbed crystal lies about 0.7 eV higher, and would have a higher solution energy, a stronger binding to vacancies and perhaps a lower barrier, by up to that much. With vacancies in equilibrium, r²SCAN has at most about 10^-22 of the guests as interstitials at 400 °C. Its own record lists a doubt.", "r²SCAN": 3.41, "r²SCAN+rVV10": 3.44, "PBEsol": 3.71, "RPBE": 3.4}, {"member": "S", "note": "In its lowest form the guest has taken a host atom's site, and pushed that atom out. In the lowest interstitial at least one of the host's atoms has left its own site, which may take a high barrier. The values assume that such an atom stays near, though it may go off altogether and leave the guest with a vacancy. By the quicker settings, the guest in the undisturbed crystal lies about 3.9 eV higher, and would have a higher solution energy, a stronger binding to vacancies and perhaps a lower barrier, by up to that much. With vacancies in equilibrium, r²SCAN has at most about 10^-24 of the guests as interstitials at 400 °C. Its own record lists a doubt.", "r²SCAN": 5.6, "r²SCAN+rVV10": 5.63, "PBEsol": 5.74, "RPBE": 5.36}, {"member": "Cl", "note": "In its lowest form the guest has taken a host atom's site, and pushed that atom out. In the lowest interstitial at least one of the host's atoms has left its own site, which may take a high barrier. The values assume that such an atom stays near, though it may go off altogether and leave the guest with a vacancy. With vacancies in equilibrium, r²SCAN has at most about 10^-23 of the guests as interstitials at 400 °C. Its own record lists a doubt.", "r²SCAN": 5.98, "r²SCAN+rVV10": 6.18, "PBEsol": 5.61, "RPBE": 5.12}, {"member": "Ar", "note": "In its lowest form the guest has taken a host atom's site, and pushed that atom out. In the lowest interstitial at least one of the host's atoms has left its own site, which may take a high barrier. The values assume that such an atom stays near, though it may go off altogether and leave the guest with a vacancy. With vacancies in equilibrium, r²SCAN has at most about 10^-23 of the guests as interstitials at 400 °C. Its own record lists a doubt.", "r²SCAN": 5.52, "r²SCAN+rVV10": 5.7, "PBEsol": 5.1, "RPBE": 4.73}, {"member": "Br", "note": "In its lowest form the guest has taken a host atom's site, and pushed that atom out. In the lowest interstitial at least one of the host's atoms has left its own site, which may take a high barrier. The values assume that such an atom stays near, though it may go off altogether and leave the guest with a vacancy. With vacancies in equilibrium, r²SCAN has at most about 10^-23 of the guests as interstitials at 400 °C. Its own record lists a doubt.", "r²SCAN": 6.12, "r²SCAN+rVV10": 6.3, "PBEsol": 5.57, "RPBE": 5.23}, {"member": "I", "note": "In its lowest form the guest has taken a host atom's site, and pushed that atom out. In the lowest interstitial at least one of the host's atoms has left its own site, which may take a high barrier. The values assume that such an atom stays near, though it may go off altogether and leave the guest with a vacancy. With vacancies in equilibrium, r²SCAN has at most about 10^-22 of the guests as interstitials at 400 °C. Its own record lists a doubt.", "r²SCAN": 5.75, "r²SCAN+rVV10": 5.91, "PBEsol": 5.21, "RPBE": 4.95}], "agreement": {"margin": 0.03, "all methods": {"on_each_member's_sign": {"agree": 12, "disagree": 0}, "on_each_pair's_order": {"agree": 59, "disagree": 6, "too_close_to_tell": 1}}, "r²SCAN+rVV10 against r²SCAN": {"on_each_member's_sign": {"agree": 12, "disagree": 0}, "on_each_pair's_order": {"agree": 65, "disagree": 1}, "mean_difference": 0.0558, "mean_absolute_difference_as_percent_of_the_mean_size": 2.1, "mean_absolute_difference_in_changes_between_members_as_percent_of_their_mean_size": 4.9}, "PBEsol against r²SCAN": {"on_each_member's_sign": {"agree": 12, "disagree": 0}, "on_each_pair's_order": {"agree": 62, "disagree": 4}, "mean_difference": -0.124, "mean_absolute_difference_as_percent_of_the_mean_size": 7.5, "mean_absolute_difference_in_changes_between_members_as_percent_of_their_mean_size": 16.5}, "RPBE against r²SCAN": {"on_each_member's_sign": {"agree": 12, "disagree": 0}, "on_each_pair's_order": {"agree": 61, "disagree": 4, "too_close_to_tell": 1}, "mean_difference": -0.342, "mean_absolute_difference_as_percent_of_the_mean_size": 10.3, "mean_absolute_difference_in_changes_between_members_as_percent_of_their_mean_size": 20.5}}}, {"quantity": "log₁₀ of a lone interstitial's diffusivity in m²/s, in the fastest direction at 400 °C, by transition-state theory with the guest's own vibrations", "methods_and_checks": [{"for": ["H"], "about": "Calculated in VASP, in an ideal crystal, at r²SCAN's structures, which began from learned potentials' searches. The other methods are single points. A check against measurements of hydrogen in compounds had too few cases for a verdict."}, {"for": ["He", "F", "P", "S", "Cl", "Ar", "Br", "I"], "about": "Calculated in VASP, in an ideal crystal, at r²SCAN's structures, which began from learned potentials' searches. The other methods are single points. We found no sound measurement for this sort of guest and host, so these values are unchecked."}, {"for": ["B", "N", "O"], "about": "Calculated in VASP, in an ideal crystal, at r²SCAN's structures, which began from learned potentials' searches. The other methods are single points. A check against measurements of B, C, N or O in compounds had too few cases for a verdict."}], "members": [{"member": "H", "note": "With vacancies in equilibrium, r²SCAN has at most about 10^-9 of the guests as interstitials at 400 °C.", "r²SCAN": -9.6, "r²SCAN+rVV10": -9.5, "PBEsol": -7.8, "RPBE": -9.0}, {"member": "He", "note": "In its lowest form the guest has taken a host atom's site, and pushed that atom out. With vacancies in equilibrium, r²SCAN has at most about 10^-15 of the guests as interstitials at 400 °C.", "r²SCAN": -16.4, "r²SCAN+rVV10": -15.7, "PBEsol": -18.5, "RPBE": -19.2}, {"member": "B", "note": "With vacancies in equilibrium, r²SCAN has at most about 10^-5 of the guests as interstitials at 400 °C.", "r²SCAN": -16.1, "r²SCAN+rVV10": -16.4, "PBEsol": -18.1, "RPBE": -16.1}, {"member": "N", "note": "In its lowest form the guest has taken a host atom's site, and pushed that atom out. In the lowest interstitial at least one of the host's atoms has left its own site, which may take a high barrier. The values assume that such an atom stays near, though it may go off altogether and leave the guest with a vacancy. By the quicker settings, the guest in the undisturbed crystal lies about 2.7 eV higher, and would have a higher solution energy, a stronger binding to vacancies and perhaps a lower barrier, by up to that much. With vacancies in equilibrium, r²SCAN has at most about 10^-24 of the guests as interstitials at 400 °C. Its own record lists a doubt.", "r²SCAN": -30.3, "r²SCAN+rVV10": -30.4, "PBEsol": -30.4, "RPBE": -29.3}, {"member": "O", "note": "In its lowest form the guest has taken a host atom's site, and pushed that atom out. With vacancies in equilibrium, r²SCAN has at most about 10^-24 of the guests as interstitials at 400 °C. Its own record lists a doubt.", "r²SCAN": -39.9, "r²SCAN+rVV10": -39.8, "PBEsol": -39.7, "RPBE": -38.9}, {"member": "F", "note": "In its lowest form the guest has taken a host atom's site, and pushed that atom out. With vacancies in equilibrium, r²SCAN has at most about 10^-21 of the guests as interstitials at 400 °C. Its own record lists a doubt.", "r²SCAN": -41.2, "r²SCAN+rVV10": -42.4, "PBEsol": -38.7, "RPBE": -37.6}, {"member": "P", "note": "In its lowest form the guest has taken a host atom's site, and pushed that atom out. In the lowest interstitial at least one of the host's atoms has left its own site, which may take a high barrier. The values assume that such an atom stays near, though it may go off altogether and leave the guest with a vacancy. By the quicker settings, the guest in the undisturbed crystal lies about 0.7 eV higher, and would have a higher solution energy, a stronger binding to vacancies and perhaps a lower barrier, by up to that much. With vacancies in equilibrium, r²SCAN has at most about 10^-22 of the guests as interstitials at 400 °C. Its own record lists a doubt.", "r²SCAN": -32.9, "r²SCAN+rVV10": -33.1, "PBEsol": -35.2, "RPBE": -32.8}, {"member": "S", "note": "In its lowest form the guest has taken a host atom's site, and pushed that atom out. In the lowest interstitial at least one of the host's atoms has left its own site, which may take a high barrier. The values assume that such an atom stays near, though it may go off altogether and leave the guest with a vacancy. By the quicker settings, the guest in the undisturbed crystal lies about 3.9 eV higher, and would have a higher solution energy, a stronger binding to vacancies and perhaps a lower barrier, by up to that much. With vacancies in equilibrium, r²SCAN has at most about 10^-24 of the guests as interstitials at 400 °C. Its own record lists a doubt.", "r²SCAN": -49.5, "r²SCAN+rVV10": -49.7, "PBEsol": -50.3, "RPBE": -47.8}, {"member": "Cl", "note": "In its lowest form the guest has taken a host atom's site, and pushed that atom out. In the lowest interstitial at least one of the host's atoms has left its own site, which may take a high barrier. The values assume that such an atom stays near, though it may go off altogether and leave the guest with a vacancy. With vacancies in equilibrium, r²SCAN has at most about 10^-23 of the guests as interstitials at 400 °C. Its own record lists a doubt.", "r²SCAN+rVV10": -52.6, "PBEsol": -48.2, "RPBE": -44.7}, {"member": "Ar", "note": "In its lowest form the guest has taken a host atom's site, and pushed that atom out. In the lowest interstitial at least one of the host's atoms has left its own site, which may take a high barrier. The values assume that such an atom stays near, though it may go off altogether and leave the guest with a vacancy. With vacancies in equilibrium, r²SCAN has at most about 10^-23 of the guests as interstitials at 400 °C. Its own record lists a doubt.", "r²SCAN+rVV10": -48.9, "PBEsol": -44.5, "RPBE": -41.6}, {"member": "Br", "note": "In its lowest form the guest has taken a host atom's site, and pushed that atom out. In the lowest interstitial at least one of the host's atoms has left its own site, which may take a high barrier. The values assume that such an atom stays near, though it may go off altogether and leave the guest with a vacancy. With vacancies in equilibrium, r²SCAN has at most about 10^-23 of the guests as interstitials at 400 °C. Its own record lists a doubt.", "r²SCAN+rVV10": -53.7, "PBEsol": -48.5, "RPBE": -45.7}, {"member": "I", "note": "In its lowest form the guest has taken a host atom's site, and pushed that atom out. In the lowest interstitial at least one of the host's atoms has left its own site, which may take a high barrier. The values assume that such an atom stays near, though it may go off altogether and leave the guest with a vacancy. With vacancies in equilibrium, r²SCAN has at most about 10^-22 of the guests as interstitials at 400 °C. Its own record lists a doubt.", "r²SCAN+rVV10": -50.9, "PBEsol": -45.9, "RPBE": -43.7}]}]}